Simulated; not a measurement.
{"formula": "V6O11", "space_group": "P-1", "property": "surface energy and work function", "of": {"face": "(1 0 3)", "termination": "half a plane of O, with half a plane of O at 0.22 Å, 2 O at 0.42 Å and 2 O at 0.76 Å beneath it as cut"}, "method": {"name": "r²SCAN on a slab", "program": "dft", "known_error": "In our r²SCAN tests on four faces of Fe and Ni, work functions were 0.25 to 1.0 eV too low, and Fe's mean surface energy matched measurement; other magnets' are untested."}, "notes": ["The slab was started in the crystal's magnetic order, and no other was tried at the face.", "The surface stress is rough: in our test on one face of a metal, it went from 0.8 to 1.9 N/m with the mesh and the thickness.", "The moments are sizes, for each element's outermost atoms, however deep those lie. Each is within a sphere whose radius is about 0.4 of its atom's shortest bond, so a change in that bond at the face changes the value by that alone.", "The cut isn't flat, but goes round some atoms.", "The cut breaks 15.6 V–O (1.76 to 2.20 Å) bonds per nm², for the two new faces together.", "The slab's atoms weren't shaken in DFT, so any distortion that orders the orbitals at the face may have been missed. In our tests with a U on six faces whose ions have a choice of orbitals, shaking lowered two surface energies, by 12 and 23%.", "The slab is bare and stoichiometric. A learned potential (PET-OMat) chose its cut and starting positions, from which r²SCAN relaxed it, with its middle held. A reconstruction may have been missed, and no other thickness was tried.", "The remaining notes are on the crystal's structure and ground state.", "Without a U, r²SCAN can turn an insulating oxide or halide with moments into a metal.", "r²SCAN can give a metal moments that are too large, or that the real one lacks, and can choose the wrong order."], "caution": "Some of these results are doubtful; see the notes after them.", "values": {"surface_energy_J_per_m2": 0.92, "work_function_eV": 5.02, "tensile_surface_stress_averaged_over_directions_N_per_m": 0.9, "outer_atoms_move_out_from_slab_middle_A": {"O": 0.01}, "moment_within_spheres_of_topmost_atoms_μB": {"V": {"least": 0.81, "greatest": 1.14}}, "their_moment_within_spheres_in_the_crystal_μB": {"V": 0.98}}, "structure": {"cell": {"a": 5.475, "b": 6.964, "c": 9.569, "alpha": 89.76, "beta": 79.42, "gamma": 71.17}, "sites": [["V", "2i", 0.1789, 0.2991, 0.0638], ["V", "2i", 0.1902, 0.7977, 0.061], ["V", "2i", 0.2484, 0.3557, 0.4106], ["V", "2i", 0.2137, 0.865, 0.4149], ["V", "2i", 0.312, 0.9315, 0.7553], ["V", "2i", 0.2987, 0.4249, 0.7487], ["O", "2i", 0.0092, 0.5965, 0.1086], ["O", "2i", 0.0458, 0.9228, 0.2444], ["O", "2i", 0.1044, 0.1461, 0.4701], ["O", "2i", 0.1223, 0.4814, 0.6091], ["O", "2i", 0.1887, 0.7013, 0.8551], ["O", "2i", 0.2134, 0.0405, 0.9672], ["O", "2i", 0.3341, 0.2428, 0.2135], ["O", "2i", 0.3658, 0.5802, 0.3473], ["O", "2i", 0.3989, 0.8029, 0.5742], ["O", "2i", 0.4453, 0.1371, 0.7032], ["O", "2i", 0.4837, 0.321, 0.9319]], "relaxed_in": "r²SCAN", "starting_structure": "a calculated one from the Materials Project", "slab": {"atoms": 136, "thickness_A": 11.7, "surface_cell": {"a": 6.96, "b": 16.7, "gamma": 84.1}}}, "ground_state": {"method": "r²SCAN", "program": "dft", "energy_above_hull_meV_per_atom": 0, "magnetic_order": "ferromagnetic"}, "notes_on_the_results": {"notes": ["In r²SCAN+U (U = 1 eV on V) the crystal has a gap of 0.39 eV. Here it's relaxed and cut without the U, which our slabs keep only for closed shells, or for magnets with a clear gap. The slab's d or f electrons may still have settled in other orbitals than the crystal's, which isn't checked directly.", "Another cut of this face gives 0.96 J/m².", "The remaining notes are on the crystal's structure and ground state.", "Learned potentials relaxed some other structures of this formula and put them higher, and DFT didn't calculate them, so one may still be lower."]}, "run_times": {"this_property": ["The learned potential PET-OMat, first guess at the structure, which DFT may not use (34 atoms): 13 s on 4 vCPUs (AMD EPYC).", "The learned potential PET-OMat, screening and relaxations of candidate slabs, 5 runs: from 8 s (at most 96 atoms) to 8.6 min (at most 165 atoms, 9 faces) on 16 vCPUs (AMD EPYC), summing to 15 min.", "r²SCAN relaxation in a fixed cell, 4 runs (spin-polarised, cell with vacuum): from 4.0 min (68 atoms, 42 k-points, 7 steps) to 14 min (136 atoms, 18 k-points, 11 steps) on 16 vCPUs (AMD EPYC), summing to 31 min.", "r²SCAN relaxation in a fixed cell (136 atoms, 18 k-points, spin-polarised, cell with vacuum, 8 steps): 7.2 min on 32 vCPUs (AMD EPYC).", "r²SCAN single point, 3 runs (spin-polarised): from 3.8 min (34 atoms, 736 k-points) to 7.8 min (136 atoms, 32 k-points, cell with vacuum) on 32 vCPUs (AMD EPYC), summing to 17 min.", "r²SCAN single point, 5 runs (spin-polarised): from 3.1 min (34 atoms, 560 k-points) to 6.8 min (102 atoms, 40 k-points, cell with vacuum) on 16 vCPUs (AMD EPYC), summing to 22 min.", "Together these used 31 vCPU-hours.", "These runs were for 5 cuts of its faces together."]}}